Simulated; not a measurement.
{"formula": "Rb3Sc(OH)6", "space_group": "R-3c", "property": "elastic stiffness", "method": {"name": "r²SCAN, from the stresses under strains of about 1% with the atoms relaxed, at 0 K", "program": "dft", "known_error": "In our tests of r²SCAN on semiconductors and insulators without moments, the bulk modulus was typically 6% from the measured one (167 crystals), and the shear modulus 4%, mostly too high (57)."}, "notes": ["The constants are the independent ones, in Voigt's notation, with x along a and y in the plane of a and b.", "The first three moduli are a polycrystal's, as Hill's means of Reuss's and Voigt's bounds, and they give the sound speeds and the Debye temperature. The hydrostatic bulk modulus is a single crystal's, in the limit of zero pressure. The minimum conductivity is Cahill's estimate of what vibrations alone would carry in the same solid fully disordered, at high temperature, and isn't the crystal's.", "An elastically stable crystal can still have unstable vibrations.", "The remaining notes are on the crystal's structure and ground state.", "The gap in r²SCAN is typically 20 to 30% too narrow, by our tests."], "structure": {"cell": {"a": 11.376, "c": 11.408}, "sites": [["Rb", "18e", 0.3792, 0, 0.25], ["Sc", "6b", 0, 0, 0], ["O", "36f", 0.0162, 0.1603, 0.3913], ["H", "36f", 0.0563, 0.158, 0.3177]], "relaxed_in": "r²SCAN", "starting_structure": "a calculated one from the Materials Project"}, "values": {"bulk_modulus_GPa": 26.6, "shear_modulus_GPa": 12.2, "young_modulus_GPa": 31.8, "poisson_ratio": 0.3, "elastically_stable": true, "elastic_constants_GPa": {"C11": 52.4, "C12": 25.5, "C13": 13.4, "C33": 37.7, "C44": 10.5, "C14": -3.4}, "density_g_per_cm3": 3.14, "hydrostatic_bulk_modulus_GPa": 25.8, "bulk_modulus_bounds_GPa": [25.8, 27.5], "shear_modulus_bounds_GPa": [11.5, 12.9], "universal_anisotropy_index": 0.66, "bulk_over_shear_modulus": 2.18, "young_moduli_along_x_y_z_GPa": [36.3, 36.3, 33.1], "linear_compressibilities_along_x_y_z_per_TPa": [9.43, 9.43, 19.8], "longitudinal_sound_speed_km_per_s": 3.69, "transverse_sound_speed_km_per_s": 1.97, "mean_sound_speed_km_per_s": 2.2, "debye_temperature_K": 276, "minimum_lattice_thermal_conductivity_W_per_m_K": 0.76}, "ground_state": {"method": "r²SCAN", "program": "dft", "energy_above_hull_meV_per_atom": 10, "magnetic_order": "none"}, "run_times": {"this_property": ["r²SCAN relaxation in a fixed cell for the elastic constants, 5 runs (32 atoms, 54 k-points): from 11 s (4 steps) to 24 s (6 steps) on 16 vCPUs (AMD EPYC), summing to 90 s."]}}